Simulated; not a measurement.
{"series": "Responses to fields and strains: AlN with n Y on cation sites, in a cell of 48 formula units, with the dopants in quasi-random arrangement 4, stress-free", "what_changes": "the number n", "about": "These values are gathered from the members' own records, and the series may have further members that aren't given here. A pair of members is compared in the methods that have both. The methods disagree on it if two put it in opposite orders, each by more than any stated margin, and it's otherwise too close to tell if one is within that margin. Signs are counted likewise. A percentage is null where the mean size is within the margin. Agreement between methods doesn't show that they're right.", "quantities": [{"quantity": "the wurtzite phase's static permittivity along c", "methods_and_checks": ["DFT, for one domain at 0 K, from structures that the learned potential PET-MAD proposed. Each functional has its own relaxations. Against measurements, the static permittivity of stress-free cells in r²SCAN+rVV10 had errors of −35 to +15% (9 values) in AlN and its alloys."], "members": [{"member": "n = 0 (Al48N48)", "r²SCAN+rVV10": 9.15, "r²SCAN": 9.17, "PBEsol": 9.79, "LDA": 9.53, "HSE06": 9.15}, {"member": "n = 4 (Al44Y4N48)", "r²SCAN+rVV10": 10.15, "r²SCAN": 10.18, "PBEsol": 10.85, "LDA": 10.58, "HSE06": 10.13}, {"member": "n = 8 (Al40Y8N48)", "r²SCAN+rVV10": 11.53, "r²SCAN": 11.57, "PBEsol": 12.31, "LDA": 12.01, "HSE06": 11.51}, {"member": "n = 12 (Al36Y12N48)", "r²SCAN+rVV10": 12.58, "r²SCAN": 12.66, "PBEsol": 13.39, "LDA": 13.07, "HSE06": 12.59}], "agreement": {"margin": 0.05, "all methods": {"on_each_member's_sign": {"agree": 4, "disagree": 0}, "on_each_pair's_order": {"agree": 6, "disagree": 0}}, "r²SCAN against r²SCAN+rVV10": {"on_each_member's_sign": {"agree": 4, "disagree": 0}, "on_each_pair's_order": {"agree": 6, "disagree": 0}, "mean_difference": 0.0425, "mean_absolute_difference_as_percent_of_the_mean_size": 0.4, "mean_absolute_difference_in_changes_between_members_as_percent_of_their_mean_size": 1.6}, "PBEsol against r²SCAN+rVV10": {"on_each_member's_sign": {"agree": 4, "disagree": 0}, "on_each_pair's_order": {"agree": 6, "disagree": 0}, "mean_difference": 0.732, "mean_absolute_difference_as_percent_of_the_mean_size": 6.7, "mean_absolute_difference_in_changes_between_members_as_percent_of_their_mean_size": 5.1}, "LDA against r²SCAN+rVV10": {"on_each_member's_sign": {"agree": 4, "disagree": 0}, "on_each_pair's_order": {"agree": 6, "disagree": 0}, "mean_difference": 0.445, "mean_absolute_difference_as_percent_of_the_mean_size": 4.1, "mean_absolute_difference_in_changes_between_members_as_percent_of_their_mean_size": 3.3}, "HSE06 against r²SCAN+rVV10": {"on_each_member's_sign": {"agree": 4, "disagree": 0}, "on_each_pair's_order": {"agree": 6, "disagree": 0}, "mean_difference": -0.0075, "mean_absolute_difference_as_percent_of_the_mean_size": 0.1, "mean_absolute_difference_in_changes_between_members_as_percent_of_their_mean_size": 0.9}}}, {"quantity": "the wurtzite phase's e33, in C/m²", "methods_and_checks": ["DFT, for one domain at 0 K, from structures that the learned potential PET-MAD proposed. Each functional has its own relaxations. Against measurements, the constants e of stress-free cells in r²SCAN+rVV10 had errors of −13 to +24% (14 values) in AlN and its alloys."], "members": [{"member": "n = 0 (Al48N48)", "r²SCAN+rVV10": 1.51, "r²SCAN": 1.46, "PBEsol": 1.59, "LDA": 1.64, "HSE06": 1.53}, {"member": "n = 4 (Al44Y4N48)", "r²SCAN+rVV10": 1.68, "r²SCAN": 1.63, "PBEsol": 1.77, "LDA": 1.83, "HSE06": 1.71}, {"member": "n = 8 (Al40Y8N48)", "r²SCAN+rVV10": 1.94, "r²SCAN": 1.88, "PBEsol": 2.05, "LDA": 2.12, "HSE06": 1.97}, {"member": "n = 12 (Al36Y12N48)", "r²SCAN+rVV10": 1.96, "r²SCAN": 1.89, "PBEsol": 2.1, "LDA": 2.17, "HSE06": 2.0}], "agreement": {"margin": 0.015, "all methods": {"on_each_member's_sign": {"agree": 4, "disagree": 0}, "on_each_pair's_order": {"agree": 5, "disagree": 0, "too_close_to_tell": 1}}, "r²SCAN against r²SCAN+rVV10": {"on_each_member's_sign": {"agree": 4, "disagree": 0}, "on_each_pair's_order": {"agree": 5, "disagree": 0, "too_close_to_tell": 1}, "mean_difference": -0.0575, "mean_absolute_difference_as_percent_of_the_mean_size": 3.2, "mean_absolute_difference_in_changes_between_members_as_percent_of_their_mean_size": 4.3}, "PBEsol against r²SCAN+rVV10": {"on_each_member's_sign": {"agree": 4, "disagree": 0}, "on_each_pair's_order": {"agree": 6, "disagree": 0}, "mean_difference": 0.105, "mean_absolute_difference_as_percent_of_the_mean_size": 5.9, "mean_absolute_difference_in_changes_between_members_as_percent_of_their_mean_size": 12.4}, "LDA against r²SCAN+rVV10": {"on_each_member's_sign": {"agree": 4, "disagree": 0}, "on_each_pair's_order": {"agree": 6, "disagree": 0}, "mean_difference": 0.168, "mean_absolute_difference_as_percent_of_the_mean_size": 9.4, "mean_absolute_difference_in_changes_between_members_as_percent_of_their_mean_size": 16.8}, "HSE06 against r²SCAN+rVV10": {"on_each_member's_sign": {"agree": 4, "disagree": 0}, "on_each_pair's_order": {"agree": 6, "disagree": 0}, "mean_difference": 0.03, "mean_absolute_difference_as_percent_of_the_mean_size": 1.7, "mean_absolute_difference_in_changes_between_members_as_percent_of_their_mean_size": 3.7}}}, {"quantity": "the wurtzite phase's d33 with its plane clamped, in pm/V", "methods_and_checks": ["DFT, for one domain at 0 K, from structures that the learned potential PET-MAD proposed. Each functional has its own relaxations. Against measurements, the constants d of stress-free cells in r²SCAN+rVV10 had errors of −22 to +28% (9 values) in AlN and its alloys."], "members": [{"member": "n = 0 (Al48N48)", "r²SCAN+rVV10": 3.92, "r²SCAN": 3.81, "PBEsol": 4.48, "LDA": 4.43, "HSE06": 4.02}, {"member": "n = 4 (Al44Y4N48)", "r²SCAN+rVV10": 5.1, "r²SCAN": 4.96, "PBEsol": 5.85, "LDA": 5.8, "HSE06": 5.25}, {"member": "n = 8 (Al40Y8N48)", "r²SCAN+rVV10": 7.04, "r²SCAN": 6.83, "PBEsol": 8.15, "LDA": 8.06, "HSE06": 7.25}, {"member": "n = 12 (Al36Y12N48)", "r²SCAN+rVV10": 7.78, "r²SCAN": 7.54, "PBEsol": 9.16, "LDA": 9.03, "HSE06": 8.06}], "agreement": {"margin": 0.05, "all methods": {"on_each_member's_sign": {"agree": 4, "disagree": 0}, "on_each_pair's_order": {"agree": 6, "disagree": 0}}, "r²SCAN against r²SCAN+rVV10": {"on_each_member's_sign": {"agree": 4, "disagree": 0}, "on_each_pair's_order": {"agree": 6, "disagree": 0}, "mean_difference": -0.175, "mean_absolute_difference_as_percent_of_the_mean_size": 2.9, "mean_absolute_difference_in_changes_between_members_as_percent_of_their_mean_size": 3.4}, "PBEsol against r²SCAN+rVV10": {"on_each_member's_sign": {"agree": 4, "disagree": 0}, "on_each_pair's_order": {"agree": 6, "disagree": 0}, "mean_difference": 0.95, "mean_absolute_difference_as_percent_of_the_mean_size": 15.9, "mean_absolute_difference_in_changes_between_members_as_percent_of_their_mean_size": 20.9}, "LDA against r²SCAN+rVV10": {"on_each_member's_sign": {"agree": 4, "disagree": 0}, "on_each_pair's_order": {"agree": 6, "disagree": 0}, "mean_difference": 0.87, "mean_absolute_difference_as_percent_of_the_mean_size": 14.6, "mean_absolute_difference_in_changes_between_members_as_percent_of_their_mean_size": 18.8}, "HSE06 against r²SCAN+rVV10": {"on_each_member's_sign": {"agree": 4, "disagree": 0}, "on_each_pair's_order": {"agree": 6, "disagree": 0}, "mean_difference": 0.185, "mean_absolute_difference_as_percent_of_the_mean_size": 3.1, "mean_absolute_difference_in_changes_between_members_as_percent_of_their_mean_size": 4.4}}}, {"quantity": "the wurtzite phase's thickness coupling kt², in %", "methods_and_checks": ["DFT, for one domain at 0 K, from structures that the learned potential PET-MAD proposed. Each functional has its own relaxations. Against measurements, the coupling of stress-free cells in r²SCAN+rVV10 had errors of −4 to +94% (7 values) in AlN and its alloys."], "members": [{"member": "n = 0 (Al48N48)", "r²SCAN+rVV10": 6.8, "r²SCAN": 6.4, "PBEsol": 7.6, "LDA": 7.9, "HSE06": 7.1}, {"member": "n = 4 (Al44Y4N48)", "r²SCAN+rVV10": 8.7, "r²SCAN": 8.2, "PBEsol": 9.7, "LDA": 10.2, "HSE06": 9.1}, {"member": "n = 8 (Al40Y8N48)", "r²SCAN+rVV10": 11.8, "r²SCAN": 11.1, "PBEsol": 13.3, "LDA": 13.9, "HSE06": 12.3}, {"member": "n = 12 (Al36Y12N48)", "r²SCAN+rVV10": 12.0, "r²SCAN": 11.3, "PBEsol": 14.0, "LDA": 14.5, "HSE06": 12.6}], "agreement": {"margin": 0.15, "all methods": {"on_each_member's_sign": {"agree": 4, "disagree": 0}, "on_each_pair's_order": {"agree": 6, "disagree": 0}}, "r²SCAN against r²SCAN+rVV10": {"on_each_member's_sign": {"agree": 4, "disagree": 0}, "on_each_pair's_order": {"agree": 6, "disagree": 0}, "mean_difference": -0.575, "mean_absolute_difference_as_percent_of_the_mean_size": 5.9, "mean_absolute_difference_in_changes_between_members_as_percent_of_their_mean_size": 5.9}, "PBEsol against r²SCAN+rVV10": {"on_each_member's_sign": {"agree": 4, "disagree": 0}, "on_each_pair's_order": {"agree": 6, "disagree": 0}, "mean_difference": 1.32, "mean_absolute_difference_as_percent_of_the_mean_size": 13.5, "mean_absolute_difference_in_changes_between_members_as_percent_of_their_mean_size": 21.9}, "LDA against r²SCAN+rVV10": {"on_each_member's_sign": {"agree": 4, "disagree": 0}, "on_each_pair's_order": {"agree": 6, "disagree": 0}, "mean_difference": 1.8, "mean_absolute_difference_as_percent_of_the_mean_size": 18.3, "mean_absolute_difference_in_changes_between_members_as_percent_of_their_mean_size": 25.7}, "HSE06 against r²SCAN+rVV10": {"on_each_member's_sign": {"agree": 4, "disagree": 0}, "on_each_pair's_order": {"agree": 6, "disagree": 0}, "mean_difference": 0.45, "mean_absolute_difference_as_percent_of_the_mean_size": 4.6, "mean_absolute_difference_in_changes_between_members_as_percent_of_their_mean_size": 5.3}}}, {"quantity": "the wurtzite phase's C33, in GPa", "methods_and_checks": ["DFT, for one domain at 0 K, from structures that the learned potential PET-MAD proposed. Each functional has its own relaxations. Against measurements, the stiffness of stress-free cells in r²SCAN+rVV10 had errors of −16 to +14% (19 values) in AlN and its alloys."], "members": [{"member": "n = 0 (Al48N48)", "r²SCAN+rVV10": 384.0, "r²SCAN": 384.0, "PBEsol": 354.0, "LDA": 371.0, "HSE06": 381.0}, {"member": "n = 4 (Al44Y4N48)", "r²SCAN+rVV10": 329.0, "r²SCAN": 329.0, "PBEsol": 302.0, "LDA": 316.0, "HSE06": 326.0}, {"member": "n = 8 (Al40Y8N48)", "r²SCAN+rVV10": 275.0, "r²SCAN": 275.0, "PBEsol": 252.0, "LDA": 263.0, "HSE06": 272.0}, {"member": "n = 12 (Al36Y12N48)", "r²SCAN+rVV10": 252.0, "r²SCAN": 251.0, "PBEsol": 230.0, "LDA": 241.0, "HSE06": 248.0}], "agreement": {"margin": 1.5, "all methods": {"on_each_member's_sign": {"agree": 4, "disagree": 0}, "on_each_pair's_order": {"agree": 6, "disagree": 0}}, "r²SCAN against r²SCAN+rVV10": {"on_each_member's_sign": {"agree": 4, "disagree": 0}, "on_each_pair's_order": {"agree": 6, "disagree": 0}, "mean_difference": -0.25, "mean_absolute_difference_as_percent_of_the_mean_size": 0.1, "mean_absolute_difference_in_changes_between_members_as_percent_of_their_mean_size": 0.7}, "PBEsol against r²SCAN+rVV10": {"on_each_member's_sign": {"agree": 4, "disagree": 0}, "on_each_pair's_order": {"agree": 6, "disagree": 0}, "mean_difference": -25.5, "mean_absolute_difference_as_percent_of_the_mean_size": 8.2, "mean_absolute_difference_in_changes_between_members_as_percent_of_their_mean_size": 6.2}, "LDA against r²SCAN+rVV10": {"on_each_member's_sign": {"agree": 4, "disagree": 0}, "on_each_pair's_order": {"agree": 6, "disagree": 0}, "mean_difference": -12.2, "mean_absolute_difference_as_percent_of_the_mean_size": 4.0, "mean_absolute_difference_in_changes_between_members_as_percent_of_their_mean_size": 1.6}, "HSE06 against r²SCAN+rVV10": {"on_each_member's_sign": {"agree": 4, "disagree": 0}, "on_each_pair's_order": {"agree": 6, "disagree": 0}, "mean_difference": -3.25, "mean_absolute_difference_as_percent_of_the_mean_size": 1.0, "mean_absolute_difference_in_changes_between_members_as_percent_of_their_mean_size": 0.7}}}]}